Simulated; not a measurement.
{"formula": "Tl2Ba2CaCu2O8", "space_group": "I4/mmm", "property": "Bader charges", "method": {"name": "r²SCAN+U (U = 3 eV on Cu), with Bader's analysis of the density", "program": "our DFT code", "known_error": "In our tests on over 100 crystals, our DFT code's and VASP's mean charges of an element differed by 0.01 e in the median, and by about 0.3 e at most, in perchlorates, where our DFT code's match a calculation with all the electrons."}, "notes": ["Sites are numbered by element in the order of the structure's list, and are given only where an element's atoms differ by 0.05 e or more.", "A Bader charge is not an oxidation state: in a salt it's usually smaller, and in an alloy it also counts how the atoms share the space.", "Our own script averages the atoms' charges, and gives any maximum of the density on a bond between two like atoms of a non-metal or metalloid to those atoms.", "Electrons between the atoms, as in an electride, count as an atom's unless the density has a maximum there.", "The values leave out spin–orbit coupling.", "The remaining notes are on the crystal's structure and ground state.", "r²SCAN+U can choose the wrong magnetic order, or give one to a crystal that really has none."], "caution": "The crystal's structure or ground state is in some doubt; see the notes after the results.", "values": {"mean_charges_e": {"Tl": 1.45, "Ba": 1.55, "Ca": 1.59, "Cu": 1.06, "O": -1.21}, "charges_of_unlike_sites_e": {"O1": -1.1, "O2": -1.19, "O3": -1.28}, "mean_basin_volumes_Å3": {"Tl": 20.2, "Ba": 24.3, "Ca": 11.2, "Cu": 10.6, "O": 13.7}}, "structure": {"cell": {"a": 3.917, "c": 30.105}, "sites": [["Tl", "4e", 0, 0, 0.2871], ["Ba", "4e", 0, 0, 0.1145], ["Ca", "2a", 0, 0, 0], ["Cu", "4e", 0, 0, 0.4495], ["O", "4d", 0, 0.5, 0.25], ["O", "4e", 0, 0, 0.356], ["O", "8g", 0, 0.5, 0.0514]], "relaxed_in": "r²SCAN+U (U = 3 eV on Cu)", "starting_structure": "a calculated one from the Materials Project"}, "ground_state": {"method": "r²SCAN+U", "program": "our DFT code", "energy_above_hull_meV_per_atom": 28, "magnetic_order": "antiferromagnetic"}, "notes_on_the_results": {"notes": ["The remaining notes are on the crystal's structure and ground state.", "Another structure of this formula, one from the Materials Project in space group I4/mmm too but with its atoms arranged differently, lies 26 meV per atom below the crystal.", "The crystal comes out as a metal with its U, which suits insulators: a U favours moments, and an order of charges or orbitals that would open a gap can be missed."]}, "run_times": {"this_property": ["Our DFT code, r²SCAN+U single point with Bader charges (30 atoms, 196 k-points, spin-polarised): 1.9 min on 16 vCPUs (AMD EPYC)."]}}